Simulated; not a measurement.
{"formula": "V2In", "space_group": "I4/mmm", "property": "optical response and colour of a metal", "method": {"name": "r²SCAN", "program": "dft", "known_error": "In our tests on 21 metals, its reflectance near 633 nm missed the measured one by 4 percentage points in the median, but by 19 to 28 in copper, TiN and AuAl₂, and in an earlier test by 38 in VN."}, "notes": ["The spectrum is that of independent particles, without local fields or spin–orbit coupling. The free electrons' damping isn't calculated, but taken as 0.1 eV. The transitions between bands are smeared by 0.1 eV, and their lifetimes, which would smooth peaks and dips, are left out.", "A reflectance is a flat surface's at normal incidence, and the colour is that of its mirror reflection in daylight. They and ε are means over polarisations. The film is free-standing and has that mean ε, and the sunlight is AM1.5G. The sphere is far smaller than the wavelength, and a value for a range is a mean over photon energy.", "These are the figures of the magnetic order that is given, and can change much with that order. The plasma energy and colour can be far off if the moments are false.", "The lowest plasmon is taken as the first energy at which ε₁ rises through zero with an ε₂ under 2, or under 5 if that zero is sharp. The strongest peak of energy loss can lie far higher. Over 8 eV ε₁ often grazes zero, so the plasmon can be many eV wide, and another zero could have counted. Its energy hasn't been tested against measurement.", "The remaining notes are on the crystal's structure and ground state.", "r²SCAN can give a metal moments that are too large, or that the real one lacks, and can choose the wrong order."], "values": {"unscreened_plasma_energy_of_free_electrons_eV": 2.75, "least_unscreened_plasma_energy_over_polarisations_eV": 1.19, "polarisation_of_plasmon_and_onset": "across c", "lowest_plasmon_eV": 13.88, "interband_onset_eV": null, "reflectance_percent": {"450 nm": 55, "550 nm": 54, "633 nm": 54, "650 nm": 54}, "permittivity_at_633_nm": {"ε1": 16, "ε2": 27}, "interband_ε2": {"0.5 eV": 15, "0.75 eV": 16, "1 eV": 12, "1.25 eV": 12, "1.5 eV": 15, "2 eV": 27, "3 eV": 23, "5 eV": 7.8}, "colour_CIELAB": {"L*": 79, "a*": 1, "b*": -1, "C*": 1}, "sunlight_absorbed_by_an_opaque_piece_percent": 48, "daylight_through_a_10_nm_film_percent": 16, "width_of_hyperbolic_range_eV": 0.07, "absorption_of_a_small_sphere_in_water_um2_per_um3": {"400 to 700 nm": 8.9, "700 to 1350 nm": 2.5}, "mean_interband_ε2_from_800_to_2500_nm": 13}, "structure": {"cell": {"a": 3.242, "c": 9.335}, "sites": [["V", "4e", 0, 0, 0.3128], ["In", "2a", 0, 0, 0]], "relaxed_in": "r²SCAN", "starting_structure": "a calculated one from the Alexandria database"}, "ground_state": {"method": "r²SCAN", "program": "dft", "energy_above_hull_meV_per_atom": 22, "magnetic_order": "antiferromagnetic"}, "notes_on_the_results": {"notes": ["The free electrons' plasma energy is 2.75 eV (3.3 across c and 1.2 along c). The plasmon is given for light polarised across c, where the crystal conducts best. That polarisation's ε₁ first rises through zero at 0.67 eV, but with an ε₂ of 21 that is too damped to count as a plasmon. The lowest zero that is sharp, or has little loss, is the plasmon at 13.88 eV.", "Up to 8 eV, the mean ε₂ of the transitions between bands has local peaks of 29 at 1.8 eV and 11 at 5.4 eV. For light polarised across c, the ε₂ of the transitions between bands is already over 1 at 0.3 eV, the lowest energy that is looked at, so no onset is given. A clear window, in which it stays under 1 just above the plasmon, is looked for only where the plasmon lies under 5 eV.", "At 633 nm, depending on the polarisation, it reflects 54% across c and 52% along c, a contrast of 2 points.", "The absorption of a small sphere of it in water has no strong, clear peak between 0.5 and 5 eV, but rises to 66 μm² per μm³ by 5 eV. The sphere's plasmon needs ε₁ near −3.5 and a small ε₂.", "From 0.3 eV, the lowest energy that is looked at, to 0.37 eV the crystal is hyperbolic: ε₁ is negative for one polarisation and positive for another, and in both larger in size than ε₂. The loss matters least at 0.32 eV, where ε is −73 + 69i across c and 16 + 6.5i along c. Its upper end is set by the negative ε₁, and just beyond it ε is −49 + 50i across c."]}, "run_times": {"this_property": ["r²SCAN single point with independent-particle optics (3 atoms, 4,000 k-points, 26 empty bands, spin-polarised): 6.6 min on 4 vCPUs (AMD EPYC)."]}}